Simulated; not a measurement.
{"formula": "Fe3Sn2", "space_group": "R-3m", "property": "lattice thermal conductivity", "of": {"temperature_K": 300}, "method": {"name": "the phonons' Boltzmann equation with three-phonon, four-phonon and isotope scattering but none by electrons or spins, and wave-like tunnelling between branches, on forces from r²SCAN", "program": "The DFT code, phono3py 4.13 and FourPhonon 1.3, with our own scripts for the force constants", "known_error": "In our test on six metals, against the lattice's part in published calculations that have the electrons' scattering, three came within 15% and three were about 2 to 4 times too high, and four carbides and nitrides that we checked for their high values were 4 to 9 times too high."}, "notes": ["The conductivity is a mean over directions, for the perfect lattice as it is at 0 K, whether or not that survives to this temperature.", "The force constants were fitted to the forces in 96 randomly displaced supercells, without the long-range forces of Born charges, which need a gap.", "The forces are those of the ferromagnetic state that was calculated, at 0 K. Heat that the spins carry is left out, and so is their scattering of phonons. That scattering would lower the lattice's part, above all where the spins are disordered.", "In r²SCAN the crystal has no gap, or one of under 0.1 eV. Heat that electrons carry, which is most of a good metal's, is left out, and so is their scattering of phonons. In our test, InAs, InSb and black phosphorus, whose calculated gaps are under 0.1 eV, came within 13% of their measured conductivities. Cu, TiC and θ-TaN came within 15% of the lattice's part in published calculations that have that scattering, but W was 4 times as high. Al was about 2 to 3.5 times as high as published even without it. TiN, HfN, TaC and NbC, which were checked for their high values, were 4 to 9 times as high as published lattice parts.", "The strongest bonds set the cubic forces' share, which says little of a loosely held atom.", "The carriers' medians are weighted by the heat that each mode carries, and that of the free path needn't be the product of the other two. These medians follow whichever modes still carry the heat, so more scattering can raise them.", "Branches are counted from the lowest at each wavevector.", "The phonons' mesh has 1,089 wavevectors, and a listed mode's share of the heat is that of all its equivalent wavevectors together. The modes nearest Γ also stand for the longer waves that the mesh misses, so their shares, and those of the lowest frequencies, depend on the mesh.", "Tunnelling between branches is in the conductivity, and is left out of the shares of the heat and of the medians. Tunnelling isn't calculated again for any figure in grains, with one isotope or without four-phonon scattering.", "The grains' walls are taken to scatter every phonon.", "The heat capacity and the diffusivity too are the vibrations' alone.", "The supercells' electrons are smeared by 0.2 eV, which weakens any anomaly that comes from the Fermi surface.", "Wavevectors q are in the reciprocal axes of the conventional cell.", "The values leave out spin–orbit coupling.", "The remaining notes are on the crystal's structure and ground state.", "r²SCAN puts the magnetic metals Cr, Fe and Co too low in energy beside many of their compounds, so one that has been made can seem unstable, most of all where that element is among its competing phases. r²SCAN puts grey tin, the reference for Sn, about 0.1 eV per atom too far below white tin, the metal (against the real difference in Mehl et al., arXiv:2010.07168). So a metal's formation energy can be about 0.1 eV too high for each Sn atom, as our fit to measured intermetallics also finds, with a wide scatter. That changes its energy above the hull only where elemental Sn is a competing phase.", "r²SCAN can give a metal moments that are too large, or that the real one lacks, and can choose the wrong order."], "caution": "The crystal's structure or ground state is in some doubt; see the notes after the results.", "values": {"conductivity_W_per_m_K": 1.7, "conductivity_by_axis_W_per_m_K": {"a": 2.0, "b": 2.0, "c": 1.1}, "isotopically_pure_conductivity_W_per_m_K": 1.7, "conductivity_in_100_nm_grains_W_per_m_K": 1.5, "lattice_thermal_diffusivity_mm2_per_s": 0.71, "isochoric_heat_capacity_MJ_per_m3_K": 2.39, "heat_carriers": {"median_free_path_nm": 4.8, "median_speed_km_per_s": 1.8, "median_lifetime_ps": 2.6, "percent_of_heat_capacity_that_carries_half_the_heat": 2.7}, "frequency_below_which_heat_is_carried_cm-1": {"50%": 61, "90%": 194}, "percent_of_heat_by_frequency_cm-1": {"0 to 25": 13, "25 to 50": 27, "50 to 75": 17, "75 to 100": 10, "100 to 125": 7, "125 to 150": 9, "150 to 175": 4, "175 to 200": 4, "200 to 225": 3, "225 to 250": 6, "over 250": 1}, "percent_of_heat_by_branch": {"1": 13, "2": 22, "3": 22, "4": 4, "5": 3, "6": 3, "7 to 30": 34}, "modes_that_carry_the_most_heat": [{"branch": 3, "at": "q = (1/11, 0, 0)", "equivalent_wavevectors": 6, "frequency_cm-1": 31, "speed_km_per_s": 4.6, "lifetime_ps": 21, "percent_of_heat": 8.2}, {"branch": 2, "at": "q = (1/11, 0, 0)", "equivalent_wavevectors": 6, "frequency_cm-1": 16, "speed_km_per_s": 2.6, "lifetime_ps": 31, "percent_of_heat": 3.8}, {"branch": 2, "at": "q = (1/11, 0, 1/3)", "equivalent_wavevectors": 6, "frequency_cm-1": 24, "speed_km_per_s": 2.7, "lifetime_ps": 22, "percent_of_heat": 2.4}, {"branch": 3, "at": "q = (0, 1/11, 1/3)", "equivalent_wavevectors": 6, "frequency_cm-1": 38, "speed_km_per_s": 4.4, "lifetime_ps": 7.7, "percent_of_heat": 2.2}, {"branch": 1, "at": "q = (1/11, 0, 1/3)", "equivalent_wavevectors": 6, "frequency_cm-1": 23, "speed_km_per_s": 2.6, "lifetime_ps": 13, "percent_of_heat": 1.4}, {"branch": 2, "at": "q = (1/11, 1/11, 0)", "equivalent_wavevectors": 6, "frequency_cm-1": 31, "speed_km_per_s": 2.6, "lifetime_ps": 14, "percent_of_heat": 1.2}, {"branch": 3, "at": "q = (1/11, 1/11, 1/3)", "equivalent_wavevectors": 12, "frequency_cm-1": 54, "speed_km_per_s": 3.7, "lifetime_ps": 3.7, "percent_of_heat": 1.2}, {"branch": 2, "at": "q = (1/11, 1/11, 1/3)", "equivalent_wavevectors": 12, "frequency_cm-1": 33, "speed_km_per_s": 2.6, "lifetime_ps": 6.7, "percent_of_heat": 1.1}], "heat_capacity_weighted_anharmonic_linewidth_percent_of_frequency": 3.1, "cubic_forces_at_classical_thermal_displacements_percent_of_harmonic": 18, "four_phonon_percent_of_heat_carrying_phonons_scattering": 7, "tunnelling_percent_of_conductivity": 15}, "structure": {"cell": {"a": 5.333, "c": 20.008}, "sites": [["Fe", "18h", 0.1596, 0.8404, 0.4468], ["Sn", "6c", 0, 0, 0.1047], ["Sn", "6c", 0, 0, 0.3303]], "relaxed_in": "r²SCAN", "starting_structure": "a calculated one from the Materials Project"}, "ground_state": {"method": "r²SCAN", "program": "dft", "energy_above_hull_meV_per_atom": 70, "magnetic_order": "ferromagnetic"}, "notes_on_the_results": {"notes": ["The conductivity would be 7% higher without four-phonon scattering, and 3% lower in the relaxation-time approximation.", "Our own correction for the longest sound waves, which phono3py's mesh samples poorly, gives 9% of the conductivity.", "A separate calculation of its harmonic spectrum, by frozen waves, found no imaginary mode at its own wavevectors.", "The remaining notes are on the crystal's structure and ground state.", "Learned potentials relaxed some other structures of this formula and put them higher, and DFT didn't calculate them, so one may still be lower."]}, "run_times": {"this_property": ["Drawing of randomly displaced supercells: 1 s on 4 vCPUs (AMD EPYC).", "r²SCAN single point, 100 runs (spin-polarised): from 37 s (30 atoms, 36 k-points) to 2.6 min (50 atoms, 40 k-points) on 16 vCPUs (AMD EPYC), summing to 2.2 h.", "phono3py and FourPhonon, phonon Boltzmann transport with three-phonon scattering and randomly sampled four-phonon processes, after a fit of force constants to given forces (10 atoms, 1,089 three-phonon q-points): 4.5 min on 16 vCPUs (AMD EPYC).", "Together these used 36 vCPU-hours."]}}